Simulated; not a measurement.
{"formula": "ErFe4Ge2", "space_group": "Pnnm", "property": "plasma frequency and Fermi velocity", "method": {"name": "r²SCAN", "program": "Our DFT code and BoltzTraP2 26.3.1", "known_error": "In our tests on 28 metals, its plasma frequencies missed the measured ones by 13% in the median and were mostly too high, most of all in the magnets Fe and FeSn, at 1.7 and 2.6 times the measured."}, "notes": ["BoltzTraP2 interpolated the bands from 2970 irreducible k-points. The sums over the Fermi surface are at 300 K, without spin–orbit coupling. The plasma frequency is Drude's, unscreened. All electrons are taken to have one mean free path λ, which isn't calculated. Correlations that make electrons heavier are left out.", "These are the figures of the magnetic order that is given, and can change much with that order.", "The remaining notes are on the crystal's structure and ground state.", "Er is calculated as trivalent, with its 4f electrons held in the core, so their moment and levels are left out. Its PAW file is pslibrary's, regenerated with an added f projector that was set by agreement with VASP.", "r²SCAN puts the magnetic metals Cr, Fe and Co too low in energy beside many of their compounds, so one that has been made can seem unstable, most of all where that element is among its competing phases.", "r²SCAN can give a metal moments that are too large, or that the real one lacks, and can choose the wrong order."], "structure": {"cell": {"a": 6.663, "b": 7.686, "c": 4.054}, "sites": [["Er", "2a", 0, 0, 0], ["Fe", "4g", 0.1419, 0.3768, 0], ["Fe", "4g", 0.44, 0.1468, 0], ["Ge", "4g", 0.2528, 0.6843, 0]], "relaxed_in": "r²SCAN", "starting_structure": "a calculated one from the Materials Project"}, "values": {"plasma_frequency_eV": 3.11, "rms_fermi_velocity_1e5_m_per_s": 3.48, "resistivity_times_mean_free_path_1e-16_ohm_m2": 20.0, "lowest_plasma_frequency_eV": 2.61, "highest_plasma_frequency_eV": 3.47, "resistivity_times_mean_free_path_along_best_axis_1e-16_ohm_m2": 18.5, "resistivity_times_mean_free_path_along_worst_axis_1e-16_ohm_m2": 22.5, "spin_polarisation_of_current_percent": 44}, "ground_state": {"method": "r²SCAN", "program": "our DFT code", "energy_above_hull_meV_per_atom": 34, "magnetic_order_without_4f_moments": "ferromagnetic"}, "notes_on_the_results": {"notes": ["The plasma frequency is 3.47 eV along c, 3.19 along a and 2.61 along b, with a root mean square of 3.11.", "The resistivity times λ is 18.5 × 10⁻¹⁶ Ω m² along c, 19.3 along a and 22.5 along b, with a harmonic mean of 20.0.", "The mean plasma frequency is 2.64 eV for the majority spin and 1.65 eV for the minority spin, which add in squares. In these sums the two spins have 0.19 and 0.26 states per eV and atom, with root-mean-square velocities of 4.52 and 2.43 × 10⁵ m/s. With one relaxation time, the current's spin polarisation is 44%, in favour of the majority spin."]}, "run_times": {"this_property": ["Our DFT code, r²SCAN single point with band energies, 19 runs (14 atoms, 448 k-points, spin-polarised): from 43 s (bands at 168 k-points) to 78 s (bands at 371 k-points) on 16 vCPUs (AMD EPYC), summing to 19 min.", "BoltzTraP2, band interpolation and Boltzmann transport, 5 runs (14 atoms): from 8 s (16 bands, 75 irreducible k-points) to 79 s (17 bands, 2,970 irreducible k-points) on 4 vCPUs (Intel Xeon), summing to 2.1 min.", "Together these used 5.1 vCPU-hours."]}}